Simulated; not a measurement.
{"material": "P6/mmm AlB₂(10-11) on Fm-3m NbC(100)", "family": "joints between two conductors", "design": {"substrate": "NbC", "film": "AlB2", "fit": 1}, "method": "One abrupt interface between two stoichiometric slabs in vacuum, at 0 K, with the film strained to the substrate. Each crystal was relaxed beforehand in r²SCAN+rVV10 in VASP. The learned potential PET-MAD ranked its faces and endings, and with D3 chose the arrangement, and but for a ferromagnet set the film's thinning and inner displacements and each slab's far face, which DFT holds as they are. r²SCAN+rVV10 in our DFT code (PAW, 480 eV, dipole correction) relaxed up to 6 Å on each side of the interface, and the same atoms of each slab alone, for up to three pairs of endings. The values are those of the pair with the highest work of separation less what its two cuts cost in the potential.", "check_against_measurements": {"summary": "The works were compared with published values for 30 pairs. The 6 pairs of solid elements, whose values rest on estimated surface energies, were 0.27 J/m² off (root mean square), but the 24 of a metal on a carbide, nitride or boride, mostly measured as liquid drops and then raised by 28% (the median by which the solid metals' calculated surface energies exceed their liquids' measured surface tensions), were 1.3 J/m² too high on average, and their differences hardly beat predicting none (1.15 against 1.26 J/m²). The work functions of 41 faces, nearly all of elements, were 0.31 eV off, and 0.11 eV too low on average. Works between other compounds, and the distance, are unchecked. About a fifth of the library was added after this comparison: most of its magnets, ordered alloys and semimetals, every crystal of over 24 atoms, and those with Pr, Nd or a noble gas.", "properties": {"work of separation": {"bar": "missed, with an error in a change of 1.18 J/m², against a bar of 0.45 and 1.44 for predicting no change", "least_change_taken_as_resolved": "1.45 J/m²"}, "contact potential": {"bar": "missed, with an error in a change of 0.41 eV, against a bar of 0.30 and 0.82 for predicting no change", "least_change_taken_as_resolved": "0.45 eV"}}}, "warnings": ["Nothing tests whether the two crystals would react, or whether this interface could be grown. Other faces, endings or oxygen contents can give very different values."], "substrate": {"formula": "NbC", "space_group": "Fm-3m", "lattice_lengths_A": [4.475, 4.475, 4.475], "face": "(100)", "cells_in_the_ending": 1, "outer_planes_before_relaxing": "NbC, NbC at 2.2 Å", "bare_work_function_eV": 3.66}, "film": {"formula": "AlB2", "space_group": "P6/mmm", "lattice_lengths_A": [2.988, 2.988, 3.265], "face": "(10-11)", "cells_in_the_ending": 1, "outer_planes_before_relaxing": "B, Al at 0.3 Å, B at 0.7 Å, B at 2.0 Å", "bare_work_function_eV": 4.51}, "fit": "7 cells of AlB₂(10-11) on 9 of NbC(100), with [11-2-3] along [001], in 90.1 Å² and 234 atoms; the film is strained by +2.9% and +0.5% in the plane and −1.2% along its normal", "values": {"work_of_separation_J_per_m2": 1.84, "shortest_distance_across_A": 1.63, "contact_potential_eV": 0.85}, "standard_errors": {}, "definitions": {"work_of_separation_J_per_m2": "The energy to part the interface into two relaxed slabs, with the film still strained.", "shortest_distance_across_A": "The shortest distance between an atom of the substrate and one of the film.", "contact_potential_eV": "The film's work function less the substrate's, on the bare faces that join."}, "search": ["the learned potential PET-MAD, with D3's dispersion, relaxed 32 placings, and has a work of separation of 2.21 J/m² for this one", "NbC ends, before relaxing and in one cell of its face, in NbC, NbC at 2.2 Å", "AlB₂ ends, before relaxing and in one cell of its face, in B, Al at 0.3 Å, B at 0.7 Å, B at 2.0 Å"], "other_endings": [], "bonding": "shortest distance across 1.63 Å (B–C, the film's atom first); contacts within 1.17 times their covalent radii and 0.7 Å of both atoms' shortest: B–C 4.4 per nm² at 1.63–1.73 Å, Al–C 5.5 per nm² at 2.06–2.26 Å, B–Nb 5.5 per nm² at 2.45–2.70 Å, Al–Nb 5.5 per nm² at 2.67–2.86 Å", "structure": {"cell_A": [[3.164, 3.164, 0.0], [-15.822, 12.657, 0.0], [0.0, 0.0, 38.4]], "symbols": "Nb C Nb C Nb C Nb C Nb C Nb C Nb C Nb C Nb C Nb C Nb C Nb C Nb C Nb C Nb C Nb C Nb C Nb C Nb C Nb C Nb C Nb C Nb C Nb C Nb C Nb C Nb C Nb C Nb C Nb C Nb C Nb C Nb C Nb C Nb C Nb C Nb C Nb C Nb C Nb C Nb C Nb C Nb C Nb C Nb C Nb C Nb C Nb C Nb C Nb C Nb C Nb C Nb C Nb C B Al B B Al B B Al B B Al B B Al B B Al B B Al B B Al B B Al B B Al B B Al B B Al B B Al B B Al B B Al B B Al B B Al B B Al B B Al B B Al B B Al B B Al B B Al B B Al B B Al B B Al B B Al B B Al B B Al B B Al B B Al B B Al B B Al B B Al B B Al B B Al B B Al B B Al B B Al B B Al B B Al B B Al B", "substrate_atoms": 108, "positions_from_the_learned_potential_A": [[-11.07, 14.24, 7.56], [-12.65, 12.66, 7.34], [-12.66, 12.66, 9.68], [-11.07, 14.24, 9.62], [-11.08, 14.24, 11.87], [-12.66, 12.66, 11.87], [-12.64, 12.67, 14.16], [-11.06, 14.24, 14.12], [-11.07, 14.25, 16.38], [-12.64, 12.65, 16.35], [-12.67, 12.72, 18.51], [-11.04, 14.24, 18.7], [-7.91, 11.08, 7.56], [-9.49, 9.49, 7.34], [-9.49, 9.49, 9.68], [-7.91, 11.07, 9.62], [-7.91, 11.08, 11.87], [-9.49, 9.49, 11.87], [-9.5, 9.48, 14.2], [-7.92, 11.07, 14.19], [-7.92, 11.06, 16.43], [-9.52, 9.48, 16.43], [-9.48, 9.53, 18.67], [-7.86, 11.12, 19.14], [-11.07, 11.08, 7.56], [-9.49, 12.66, 7.34], [-9.49, 12.66, 9.68], [-11.07, 11.07, 9.62], [-11.08, 11.08, 11.87], [-9.49, 12.66, 11.87], [-9.49, 12.67, 14.15], [-11.06, 11.08, 14.14], [-11.02, 11.07, 16.44], [-9.47, 12.67, 16.35], [-9.51, 12.67, 18.5], [-11.06, 11.1, 18.72], [-4.74, 7.91, 7.56], [-6.32, 6.33, 7.34], [-6.33, 6.33, 9.68], [-4.74, 7.91, 9.62], [-4.75, 7.91, 11.87], [-6.33, 6.33, 11.87], [-6.36, 6.35, 14.14], [-4.75, 7.9, 14.13], [-4.75, 7.86, 16.41], [-6.36, 6.31, 16.32], [-6.43, 6.31, 18.45], [-4.83, 7.87, 18.68], [-7.91, 7.91, 7.56], [-6.32, 9.49, 7.34], [-6.33, 9.49, 9.68], [-7.91, 7.91, 9.62], [-7.91, 7.91, 11.87], [-6.33, 9.49, 11.87], [-6.34, 9.48, 14.18], [-7.93, 7.91, 14.11], [-7.99, 7.93, 16.39], [-6.35, 9.45, 16.37], [-6.41, 9.39, 18.55], [-8.0, 7.82, 18.62], [-1.58, 4.75, 7.56], [-3.16, 3.16, 7.34], [-3.16, 3.16, 9.68], [-1.58, 4.75, 9.62], [-1.58, 4.75, 11.87], [-3.16, 3.16, 11.87], [-3.11, 3.17, 14.15], [-1.56, 4.77, 14.11], [-1.6, 4.78, 16.38], [-3.16, 3.17, 16.34], [-3.07, 3.11, 18.52], [-1.55, 4.75, 18.67], [-4.74, 4.75, 7.56], [-3.16, 6.33, 7.34], [-3.16, 6.33, 9.68], [-4.74, 4.75, 9.62], [-4.75, 4.75, 11.87], [-3.16, 6.33, 11.87], [-3.17, 6.32, 14.17], [-4.75, 4.74, 14.13], [-4.74, 4.73, 16.26], [-3.17, 6.32, 16.41], [-3.19, 6.3, 18.57], [-4.89, 4.87, 19.47], [-14.24, 14.24, 7.56], [-15.82, 12.66, 7.34], [-15.82, 12.66, 9.68], [-14.24, 14.24, 9.62], [-14.24, 14.24, 11.87], [-15.82, 12.66, 11.87], [-15.77, 12.67, 14.16], [1.61, 1.61, 14.1], [-14.16, 14.28, 16.35], [-15.76, 12.71, 16.36], [0.08, 0.11, 18.54], [-14.14, 14.33, 18.61], [-1.58, 1.58, 7.56], [0.0, 3.16, 7.34], [0.0, 3.16, 9.68], [-1.58, 1.58, 9.62], [-1.58, 1.58, 11.87], [0.0, 3.16, 11.87], [-0.01, 3.18, 14.14], [-1.56, 1.57, 14.07], [-1.57, 1.6, 16.28], [0.01, 3.17, 16.32], [0.04, 3.14, 18.45], [-1.59, 1.6, 18.5], [-8.06, 9.65, 31.06], [-10.14, 8.81, 30.91], [-9.13, 10.89, 30.58], [-8.65, 11.89, 29.21], [-8.07, 9.58, 28.86], [-10.21, 8.54, 28.56], [-9.72, 9.56, 27.24], [-8.69, 11.72, 26.9], [-8.12, 9.37, 26.56], [-7.66, 10.36, 25.23], [-9.79, 9.37, 24.88], [-8.78, 11.52, 24.56], [-8.7, 8.07, 23.2], [-7.67, 10.2, 22.82], [-9.86, 9.18, 22.54], [-9.44, 10.07, 21.13], [-8.28, 7.69, 20.64], [-7.84, 10.07, 20.43], [-10.77, 11.01, 31.06], [-9.69, 13.33, 30.91], [-11.84, 12.25, 30.58], [-11.36, 13.24, 29.21], [-10.78, 10.93, 28.86], [-9.76, 13.06, 28.56], [-12.43, 10.91, 27.24], [-11.41, 13.08, 26.9], [-10.84, 10.72, 26.56], [-10.37, 11.72, 25.23], [-12.51, 10.71, 24.89], [-11.49, 12.9, 24.56], [-11.48, 9.32, 23.21], [-10.46, 11.49, 22.88], [-12.59, 10.5, 22.54], [-12.1, 11.59, 21.27], [-8.4, 12.21, 20.94], [-10.61, 11.26, 20.31], [-13.48, 12.36, 31.06], [-12.4, 14.69, 30.91], [-14.56, 13.6, 30.58], [1.75, 1.94, 29.21], [-13.49, 12.29, 28.86], [-12.47, 14.42, 28.56], [-15.14, 12.27, 27.24], [1.7, 1.78, 26.9], [-13.55, 12.08, 26.56], [-13.09, 13.07, 25.23], [-12.05, 15.25, 24.92], [-14.2, 14.24, 24.59], [-10.99, 13.93, 23.24], [-13.12, 12.92, 22.96], [-12.13, 15.12, 22.6], [-14.85, 12.96, 21.23], [-11.12, 13.94, 20.79], [-13.15, 12.84, 20.84], [-0.37, 1.06, 31.06], [0.71, 3.39, 30.91], [-1.45, 2.3, 30.58], [-0.96, 3.3, 29.21], [-0.38, 0.99, 28.86], [0.64, 3.12, 28.56], [1.13, 4.13, 27.24], [-1.01, 3.13, 26.9], [-0.44, 0.78, 26.56], [0.02, 1.77, 25.23], [1.05, 3.91, 24.95], [-1.09, 2.93, 24.62], [2.11, 2.58, 23.28], [-0.04, 1.57, 22.95], [0.99, 3.73, 22.67], [-1.7, 1.63, 21.44], [1.9, 2.37, 20.86], [-0.19, 1.51, 20.67], [0.08, 5.58, 31.06], [-2.0, 4.74, 30.91], [-4.16, 3.66, 30.58], [-3.67, 4.65, 29.21], [0.07, 5.51, 28.86], [-2.07, 4.47, 28.56], [-1.58, 5.49, 27.24], [-3.72, 4.49, 26.9], [0.01, 5.3, 26.56], [-2.69, 3.13, 25.23], [-1.67, 5.29, 24.97], [-3.8, 4.3, 24.62], [-0.59, 3.93, 23.34], [-2.73, 2.93, 23.03], [-1.71, 5.1, 22.74], [-1.21, 6.07, 21.47], [-0.72, 3.83, 21.04], [-2.8, 2.79, 20.89], [-2.63, 6.94, 31.06], [-4.72, 6.1, 30.91], [-3.71, 8.18, 30.58], [-6.39, 6.01, 29.21], [-2.64, 6.87, 28.86], [-4.79, 5.83, 28.56], [-4.3, 6.84, 27.24], [-6.43, 5.84, 26.9], [-2.7, 6.65, 26.56], [-5.4, 4.48, 25.23], [-4.38, 6.66, 24.91], [-6.52, 5.68, 24.57], [-3.31, 5.28, 23.33], [-2.3, 7.41, 22.98], [-4.41, 6.41, 22.61], [-3.9, 7.39, 21.3], [-3.31, 4.93, 20.98], [-2.29, 7.11, 20.68], [-5.35, 8.29, 31.06], [-7.43, 7.45, 30.91], [-6.42, 9.54, 30.58], [-9.1, 7.37, 29.21], [-5.35, 8.22, 28.86], [-7.5, 7.18, 28.56], [-7.01, 8.2, 27.24], [-5.98, 10.36, 26.9], [-5.41, 8.01, 26.56], [-4.95, 9.0, 25.23], [-7.08, 8.04, 24.88], [-6.03, 10.2, 24.54], [-6.01, 6.69, 23.23], [-4.99, 8.87, 22.86], [-7.08, 7.89, 22.46], [-6.5, 9.06, 21.1], [-5.91, 6.15, 21.06], [-4.89, 8.37, 20.23]], "relaxed_positions_A": [[-11.07, 14.24, 7.56], [-12.65, 12.66, 7.34], [-12.66, 12.66, 9.68], [-11.07, 14.24, 9.62], [-11.08, 14.24, 11.87], [-12.66, 12.66, 11.87], [-12.65, 12.66, 14.15], [-11.07, 14.24, 14.1], [-11.06, 14.24, 16.35], [-12.63, 12.65, 16.34], [-12.7, 12.73, 18.48], [-11.06, 14.25, 18.64], [-7.91, 11.08, 7.56], [-9.49, 9.49, 7.34], [-9.49, 9.49, 9.68], [-7.91, 11.07, 9.62], [-7.91, 11.08, 11.87], [-9.49, 9.49, 11.87], [-9.5, 9.49, 14.18], [-7.92, 11.07, 14.15], [-7.93, 11.07, 16.33], [-9.51, 9.49, 16.42], [-9.48, 9.51, 18.59], [-7.87, 11.13, 19.29], [-11.07, 11.08, 7.56], [-9.49, 12.66, 7.34], [-9.49, 12.66, 9.68], [-11.07, 11.07, 9.62], [-11.08, 11.08, 11.87], [-9.49, 12.66, 11.87], [-9.49, 12.66, 14.16], [-11.08, 11.07, 14.14], [-11.05, 11.06, 16.4], [-9.49, 12.66, 16.36], [-9.53, 12.65, 18.51], [-11.08, 11.1, 18.84], [-4.74, 7.91, 7.56], [-6.32, 6.33, 7.34], [-6.33, 6.33, 9.68], [-4.74, 7.91, 9.62], [-4.75, 7.91, 11.87], [-6.33, 6.33, 11.87], [-6.34, 6.33, 14.16], [-4.76, 7.91, 14.13], [-4.74, 7.87, 16.4], [-6.35, 6.32, 16.34], [-6.4, 6.33, 18.49], [-4.8, 7.9, 18.72], [-7.91, 7.91, 7.56], [-6.32, 9.49, 7.34], [-6.33, 9.49, 9.68], [-7.91, 7.91, 9.62], [-7.91, 7.91, 11.87], [-6.33, 9.49, 11.87], [-6.33, 9.48, 14.16], [-7.92, 7.9, 14.11], [-7.97, 7.92, 16.38], [-6.35, 9.47, 16.37], [-6.4, 9.43, 18.52], [-7.96, 7.85, 18.64], [-1.58, 4.75, 7.56], [-3.16, 3.16, 7.34], [-3.16, 3.16, 9.68], [-1.58, 4.75, 9.62], [-1.58, 4.75, 11.87], [-3.16, 3.16, 11.87], [-3.16, 3.17, 14.15], [-1.58, 4.75, 14.1], [-1.6, 4.78, 16.38], [-3.16, 3.17, 16.35], [-3.05, 3.08, 18.52], [-1.54, 4.75, 18.65], [-4.74, 4.75, 7.56], [-3.16, 6.33, 7.34], [-3.16, 6.33, 9.68], [-4.74, 4.75, 9.62], [-4.75, 4.75, 11.87], [-3.16, 6.33, 11.87], [-3.17, 6.33, 14.17], [-4.75, 4.75, 14.13], [-4.74, 4.74, 16.28], [-3.16, 6.33, 16.41], [-3.14, 6.29, 18.56], [-4.93, 4.86, 19.52], [-14.24, 14.24, 7.56], [-15.82, 12.66, 7.34], [-15.82, 12.66, 9.68], [-14.24, 14.24, 9.62], [-14.24, 14.24, 11.87], [-15.82, 12.66, 11.87], [-15.81, 12.66, 14.12], [1.59, 1.59, 14.08], [-14.19, 14.25, 16.31], [-15.8, 12.68, 16.32], [0.01, 0.09, 18.44], [-14.18, 14.3, 18.57], [-1.58, 1.58, 7.56], [0.0, 3.16, 7.34], [0.0, 3.16, 9.68], [-1.58, 1.58, 9.62], [-1.58, 1.58, 11.87], [0.0, 3.16, 11.87], [0.01, 3.16, 14.11], [-1.58, 1.59, 14.07], [-1.57, 1.6, 16.28], [0.01, 3.19, 16.3], [0.05, 3.13, 18.43], [-1.58, 1.6, 18.49], [-8.06, 9.61, 31.21], [-10.14, 8.77, 31.06], [-9.13, 10.85, 30.72], [-8.65, 11.85, 29.36], [-8.07, 9.54, 29.01], [-10.21, 8.5, 28.71], [-9.72, 9.52, 27.39], [-8.69, 11.68, 27.05], [-8.12, 9.33, 26.71], [-7.66, 10.32, 25.38], [-9.76, 9.33, 25.0], [-8.77, 11.47, 24.7], [-8.68, 8.05, 23.34], [-7.64, 10.18, 22.88], [-9.85, 9.13, 22.66], [-9.43, 10.02, 21.23], [-8.26, 7.77, 20.68], [-7.83, 10.07, 20.53], [-10.77, 10.97, 31.21], [-9.69, 13.29, 31.06], [-11.84, 12.21, 30.72], [-11.36, 13.2, 29.36], [-10.78, 10.89, 29.01], [-9.76, 13.02, 28.71], [-12.43, 10.87, 27.39], [-11.41, 13.04, 27.05], [-10.84, 10.68, 26.71], [-10.37, 11.68, 25.38], [-12.5, 10.67, 25.03], [-11.48, 12.87, 24.72], [-11.45, 9.29, 23.37], [-10.42, 11.48, 22.97], [-12.54, 10.5, 22.73], [-12.06, 11.52, 21.43], [-8.44, 12.26, 21.01], [-10.58, 11.21, 20.49], [-13.48, 12.32, 31.21], [-12.4, 14.65, 31.06], [-14.56, 13.56, 30.72], [1.75, 1.9, 29.36], [-13.49, 12.25, 29.01], [-12.47, 14.38, 28.71], [-15.14, 12.23, 27.39], [1.7, 1.74, 27.05], [-13.55, 12.04, 26.71], [-13.09, 13.03, 25.38], [-12.03, 15.2, 25.05], [-14.19, 14.21, 24.74], [-10.97, 13.89, 23.39], [-13.08, 12.89, 23.05], [-12.09, 15.07, 22.73], [-14.77, 12.93, 21.39], [-11.1, 13.94, 20.72], [-13.1, 12.78, 20.89], [-0.37, 1.02, 31.21], [0.71, 3.35, 31.06], [-1.45, 2.26, 30.72], [-0.96, 3.26, 29.36], [-0.38, 0.95, 29.01], [0.64, 3.08, 28.71], [1.13, 4.09, 27.39], [-1.01, 3.09, 27.05], [-0.44, 0.74, 26.71], [0.02, 1.73, 25.38], [1.07, 3.87, 25.07], [-1.08, 2.9, 24.76], [2.13, 2.54, 23.4], [-0.01, 1.51, 23.05], [1.01, 3.71, 22.78], [-1.67, 1.58, 21.51], [1.93, 2.3, 20.84], [-0.14, 1.44, 20.78], [0.08, 5.54, 31.21], [-2.0, 4.7, 31.06], [-4.16, 3.62, 30.72], [-3.67, 4.61, 29.36], [0.07, 5.47, 29.01], [-2.07, 4.43, 28.71], [-1.58, 5.45, 27.39], [-3.72, 4.45, 27.05], [0.01, 5.26, 26.71], [-2.69, 3.09, 25.38], [-1.65, 5.24, 25.09], [-3.8, 4.26, 24.75], [-0.59, 3.88, 23.45], [-2.72, 2.88, 23.11], [-1.71, 5.05, 22.83], [-1.2, 6.02, 21.54], [-0.72, 3.76, 21.05], [-2.78, 2.74, 20.94], [-2.63, 6.9, 31.21], [-4.72, 6.06, 31.06], [-3.71, 8.14, 30.72], [-6.39, 5.97, 29.36], [-2.64, 6.83, 29.01], [-4.79, 5.79, 28.71], [-4.3, 6.8, 27.39], [-6.43, 5.8, 27.05], [-2.7, 6.61, 26.71], [-5.4, 4.44, 25.38], [-4.37, 6.62, 25.04], [-6.52, 5.64, 24.7], [-3.32, 5.22, 23.42], [-2.28, 7.35, 23.05], [-4.41, 6.39, 22.72], [-3.92, 7.35, 21.38], [-3.27, 4.88, 20.97], [-2.3, 7.09, 20.75], [-5.35, 8.25, 31.21], [-7.43, 7.41, 31.06], [-6.42, 9.5, 30.72], [-9.1, 7.33, 29.36], [-5.35, 8.18, 29.01], [-7.5, 7.14, 28.71], [-7.01, 8.16, 27.39], [-5.98, 10.32, 27.05], [-5.41, 7.97, 26.71], [-4.95, 8.96, 25.38], [-7.07, 8.01, 25.01], [-6.03, 10.16, 24.68], [-6.01, 6.65, 23.35], [-4.98, 8.86, 22.91], [-7.08, 7.86, 22.59], [-6.46, 9.07, 21.14], [-5.92, 6.14, 21.1], [-5.0, 8.25, 20.31]], "largest_force_eV_per_A": 0.063}, "run_times": ["structure search with the learned potential PET-MAD and D3 (234 atoms): 356 s on 16 vCPUs (AMD EPYC).", "r²SCAN+rVV10 relaxation of a slab in our DFT code, 3 runs (108 to 234 atoms): 179 to 1,007 s each on 16 vCPUs (AMD EPYC, Intel Xeon).", "r²SCAN+rVV10 single point of a slab in our DFT code, 3 runs (108 to 234 atoms): 55 to 343 s each on 16 vCPUs (AMD EPYC)."]}